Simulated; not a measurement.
{"formula": "NdPO4", "space_group": "P2_1/c", "property": "the elastic constants, and the bulk, shear and Young's moduli", "method": {"name": "small strains, starting from the crystal as relaxed in LDA", "program": "our DFT code", "run_in": "LDA", "as_run": ["Our DFT code strained the relaxed crystal, in LDA."], "in_general": "The cell is strained slightly along each independent direction, its atoms are relaxed, and the elastic constants are read from the stresses, in the ground state's own method and magnetic order. The moduli are Hill's means for a dense polycrystal at 0 K. They say how a perfect crystal gives at first, and nothing of when it yields or breaks. Our DFT code, VASP or ABINIT gives the forces and stresses, and our own scripts fit the constants to them. Outside our DFT code they also relax the atoms, and they correct VASP's stress for its cutoff.", "caveats": ["Our PAW files hold the 4f electrons of Nd in the core, as those of a trivalent ion, so its 4f moments and levels are left out unless a method treats that shell by name."]}, "notes": ["Our DFT code strained the relaxed crystal, in LDA."], "values": {"bulk_modulus_in_GPa": 137, "shear_modulus_in_GPa": 66, "Young's_modulus_in_GPa": 171}, "structure": {"cell": {"a": 6.322, "b": 6.887, "c": 8.036, "beta": 126.27}, "sites": [["Nd", "4e", 0.1796, 0.1572, 0.2806], ["P", "4e", 0.311, 0.6628, 0.1972], ["O", "4e", 0.1151, 0.6659, 0.6179], ["O", "4e", 0.1918, 0.5033, 0.2516], ["O", "4e", 0.3368, 0.606, 0.025], ["O", "4e", 0.408, 0.2136, 0.1228]], "relaxed_in": "LDA", "starting_structure": "a measured one from the Crystallography Open Database"}, "notes_on_the_results": {"notes": ["Elastic constants in GPa (atoms relaxed under strains of about 1%, x along a and y in the plane of a and b): C₁₁ = 295, C₁₂ = 76.3, C₁₃ = 78.7, C₂₂ = 259, C₂₃ = 82.0, C₃₃ = 229, C₄₄ = 60.3, C₅₅ = 53.2, C₆₆ = 55.6, C₁₅ = −0.2, C₂₅ = −21.5, C₃₅ = −16.9, C₄₆ = −16.9.", "A polycrystal, by Hill's mean: bulk modulus 137 GPa, shear modulus 66.3 GPa, Young's modulus 171 GPa, Poisson's ratio 0.29."]}, "run_times": {"this_calculation": ["Our DFT code, LDA relaxation in a fixed cell for the elastic constants, 9 runs (24 atoms, 72 k-points): from 11 s (1 step) to 74 s (7 steps) on 16 vCPUs, summing to 5.0 min."]}}